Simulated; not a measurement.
{"formula": "PtCu3Zn6", "space_group": "P2_1/m", "property": "Bader charges", "method": {"name": "r²SCAN, with Bader's analysis of the density", "program": "our DFT code", "known_error": "In our tests on over 100 crystals, our DFT code's and VASP's mean charges of an element differed by 0.01 e in the median, and by about 0.3 e at most, in perchlorates, where our DFT code's match a calculation with all the electrons."}, "notes": ["Sites are numbered by element in the order of the structure's list, and are given only where an element's atoms differ by 0.05 e or more.", "A Bader charge is not an oxidation state: in a salt it's usually smaller, and in an alloy it also counts how the atoms share the space.", "Our own script averages the atoms' charges, and gives any maximum of the density on a bond between two like atoms of a non-metal or metalloid to those atoms.", "Electrons between the atoms, as in an electride, count as an atom's unless the density has a maximum there.", "The values leave out spin–orbit coupling."], "values": {"mean_charges_e": {"Pt": -0.89, "Cu": -0.14, "Zn": 0.22}, "charges_of_unlike_sites_e": {"Cu1": -0.13, "Cu2": -0.22, "Cu3": -0.09, "Zn1": 0.13, "Zn2": 0.19, "Zn3": 0.09, "Zn4": 0.2, "Zn5": 0.35, "Zn6": 0.35}, "mean_basin_volumes_Å3": {"Pt": 18.9, "Cu": 12.9, "Zn": 12.4}}, "structure": {"cell": {"a": 7.07, "b": 4.303, "c": 9.341, "beta": 112.15}, "sites": [["Pt", "2e", 0.1253, 0.25, 0.0839], ["Cu", "2e", 0.3114, 0.25, 0.8694], ["Cu", "2e", 0.7137, 0.25, 0.472], ["Cu", "2e", 0.9069, 0.25, 0.2761], ["Zn", "2e", 0.1079, 0.25, 0.5734], ["Zn", "2e", 0.3111, 0.25, 0.3806], ["Zn", "2e", 0.5056, 0.25, 0.6729], ["Zn", "2e", 0.5204, 0.25, 0.1738], ["Zn", "2e", 0.7137, 0.25, 0.9825], ["Zn", "2e", 0.9224, 0.25, 0.774]], "relaxed_in": "r²SCAN", "starting_structure": "a calculated one from the Alexandria database"}, "ground_state": {"method": "r²SCAN", "program": "our DFT code", "energy_above_hull_meV_per_atom": 56, "magnetic_order": "none"}, "run_times": {"this_property": ["Our DFT code, r²SCAN single point with Bader charges (20 atoms, 324 k-points): 58 s on 16 vCPUs (Intel Xeon)."]}}